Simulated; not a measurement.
{"formula": "Rb2KScF6", "space_group": "P2_1/c", "property": "Bader charges", "method": {"name": "r²SCAN, with Bader's analysis of the density", "program": "our DFT code", "known_error": "In our tests on over 100 crystals, our DFT code's and VASP's mean charges of an element differed by 0.01 e in the median, and by about 0.3 e at most, in perchlorates, where our DFT code's match a calculation with all the electrons."}, "notes": ["A Bader charge is not an oxidation state: in a salt it's usually smaller, and in an alloy it also counts how the atoms share the space.", "Our own script averages the atoms' charges, and gives any maximum of the density on a bond between two like atoms of a non-metal or metalloid to those atoms.", "The remaining notes are on the crystal's structure and ground state.", "The gap of a halide in r²SCAN is typically 25 to 35% too narrow, by our tests."], "values": {"mean_charges_e": {"Rb": 0.91, "K": 0.89, "Sc": 2.23, "F": -0.82}, "mean_basin_volumes_Å3": {"Rb": 26.6, "K": 18.4, "Sc": 8.0, "F": 17.1}}, "structure": {"cell": {"a": 6.345, "b": 6.39, "c": 10.987, "beta": 125.09}, "sites": [["Rb", "4e", 0.2567, 0.0318, 0.7501], ["K", "2a", 0, 0, 0], ["Sc", "2d", 0.5, 0, 0.5], ["F", "4e", 0.2155, 0.0193, 0.2808], ["F", "4e", 0.2785, 0.6863, 0.0318], ["F", "4e", 0.355, 0.2457, 0.0375]], "relaxed_in": "r²SCAN", "starting_structure": "a measured one from the Crystallography Open Database"}, "ground_state": {"method": "r²SCAN", "program": "our DFT code", "energy_above_hull_meV_per_atom": 0, "magnetic_order": "none"}, "run_times": {"this_property": ["Our DFT code, r²SCAN single point with Bader charges (20 atoms, 96 k-points): 9 s on 16 vCPUs (AMD EPYC)."]}}